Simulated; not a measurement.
{"formula": "Ba4Ir2O9", "space_group": "P-3m1", "property": "surface energy and work function", "of": {"face": "(0 0 0 1)", "termination": "half a plane of Ba, with BaO3 at 1.78 Å beneath it as cut"}, "method": {"name": "r²SCAN on a slab", "program": "dft", "known_error": "In our r²SCAN tests on four faces of Fe and Ni, work functions were 0.25 to 1.0 eV too low, and Fe's mean surface energy matched measurement; other magnets' are untested."}, "notes": ["Those differ slightly, which adds to the error of any difference between the runs, and can by itself fail a check.", "The slab was started in the crystal's magnetic order, and no other was tried at the face.", "The surface stress is rough: in our test on one face of a metal, it went from 0.8 to 1.9 N/m with the mesh and the thickness.", "The moments are sizes, for each element's outermost atoms, however deep those lie. Each is within a sphere whose radius is about 0.4 of its atom's shortest bond, so a change in that bond at the face changes the value by that alone.", "The cut leaves half of one plane on each side, and a face that ends in a whole plane can have very different values.", "The cut breaks 10.1 Ba–O (2.53 Å) bonds per nm², for the two new faces together.", "The slab is bare and stoichiometric. A learned potential (PET-OMat) chose its cut and starting positions, from which r²SCAN relaxed it. A reconstruction may have been missed, and no other thickness was tried.", "The values leave out spin–orbit coupling.", "The remaining notes are on the crystal's structure and ground state.", "Without a U, r²SCAN can turn an insulating oxide or halide with moments into a metal.", "The magnetic orders were compared without spin–orbit coupling, which is strong on Ir, and can change which is lowest.", "r²SCAN can give a metal moments that are too large, or that the real one lacks, and can choose the wrong order."], "caution": "The crystal's structure or ground state is in some doubt; see the notes after the results.", "values": {"surface_energy_J_per_m2": 0.72, "work_function_eV": 1.38, "tensile_surface_stress_averaged_over_directions_N_per_m": 0.7, "outer_atoms_move_out_from_slab_middle_A": {"Ba": -0.2}, "moment_within_spheres_of_topmost_atoms_μB": {"Ir": 0.76}, "their_moment_within_spheres_in_the_crystal_μB": {"Ir": 0.8}}, "structure": {"cell": {"a": 5.855, "c": 8.039}, "sites": [["Ba", "1a", 0, 0, 0], ["Ba", "1b", 0, 0, 0.5], ["Ba", "2d", "1/3", "2/3", 0.2745], ["Ir", "2d", "1/3", "2/3", 0.8539], ["O", "3e", 0.5, 0, 0], ["O", "6i", 0.1791, 0.8209, 0.7198]], "relaxed_in": "r²SCAN", "starting_structure": "a calculated one, made by putting other elements into a structure from the Materials Project or the Crystallography Open Database and relaxing it with the learned potential PET-OMat", "slab": {"atoms": 60, "thickness_A": 16.1, "surface_cell": {"a": 5.85, "b": 10.14, "gamma": 90.0}}}, "ground_state": {"method": "r²SCAN", "program": "dft", "energy_above_hull_meV_per_atom": 24, "magnetic_order": "ferromagnetic", "kind_of_order_is_decided_in_this_method": false}, "notes_on_the_results": {"notes": ["Another cut of this face gives 0.79 J/m², as the mean of its two sides.", "The remaining notes are on the crystal's structure and ground state.", "The magnetic order is undecided, since the lowest states are too close to rank with confidence.", "The Ir ions lie on a symmetry axis and, by a rough count from the net moment, may have their d level partly filled, and no run started from a Jahn–Teller distortion that alternates from ion to ion. So r²SCAN could have missed a gap that needs such a distortion, or an order of the orbitals or charges.", "Spin–orbit coupling takes the ground state's density of states at the Fermi level from 0.17 to 0.21 per eV per atom.", "By the formula's charges, its Ir has four 5d electrons, and in an octahedron spin–orbit coupling usually leaves such an ion with no moment (J = 0). So the real crystal may well have no moments on Ir, and no order of them. In our tests K₂OsBr₆ and Ba₂YIrO₆ kept their moments even with the coupling, though both are really non-magnetic (Warzanowski et al., doi:10.1103/PhysRevB.108.125120, 2023; and Hammerath et al., arXiv:1707.06027, 2017)."]}, "run_times": {"this_property": ["The learned potential PET-OMat, first guess at the structure, which DFT may not use (15 atoms): 10 s on 4 vCPUs (AMD EPYC).", "The learned potential PET-OMat, screening and relaxations of candidate slabs, 3 runs (at most 96 atoms): from 1.9 min (1 face) to 9.7 min (12 faces) on 16 vCPUs, summing to 15 min.", "r²SCAN relaxation in a fixed cell, 3 runs (spin-polarised, cell with vacuum): from 2.5 min (60 atoms, 28 k-points, 6 steps) to 4.3 min (45 atoms, 35 k-points, 7 steps) on 16 vCPUs, summing to 11 min.", "r²SCAN single point, 7 runs (spin-polarised): from 20 s (15 atoms, 900 k-points) to 6.4 min (60 atoms, 50 k-points, cell with vacuum) on 16 vCPUs, summing to 20 min.", "r²SCAN relaxation in a fixed cell (30 atoms, 49 k-points, spin-polarised, cell with vacuum, 6 steps): 4.5 min on 16 vCPUs (AMD EPYC).", "r²SCAN single point (30 atoms, 100 k-points, spin-polarised, cell with vacuum): 3.5 min on 16 vCPUs (AMD EPYC).", "Together these used 14 vCPU-hours.", "These runs were for 4 cuts of its faces together."]}}